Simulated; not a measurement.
{"material": "amorphous Si₄₃Al₃₄B₂₃ oxide", "family": "silicate glasses and oxynitrides", "design": {"base": "Si", "second": "Al", "second_percent": 34, "third": "B", "third_percent": 23, "fourth": null, "fourth_percent": 0, "nitrogen": 0}, "nominal_atomic_percent": {"Al": 12.52, "B": 8.47, "O": 63.17, "Si": 15.84}, "method": "One cell of this glass, which learned potentials quenched from the melt and DFT then relaxed. One cell's values scatter about the glass's. Springs kept the hot anions from pairing. So fast a quench leaves more disorder than a real glass has, and the composition may really crystallise or unmix. VASP then calculated the cells in r²SCAN+rVV10 at one k-point, without spin. A cell counts as relaxed if no force is over 0.15 eV/Å. A learned potential proposes how the ions follow a strain or a field, and directions in which it slides are pinned. That can leave one cell's modulus a fifth too high. The moduli are Voigt's averages, an upper bound. Neighbours are counted within 1.32 times the cation's usual distance to its three nearest anions, and their means are over the cations. The mean bond length averages each kind of bond's median. The formation energy is from the elements' crystals and molecules, whose runs had their own cutoff and k-meshes, with no correction. The electrons' responses are plain r²SCAN's. The spectrum is of independent electrons on a finer mesh, with the empty bands raised by HSE06's shift. Tauc's line is fitted where α is 30,000 to 200,000 per cm, and no gap is given where it ends well below the cells' lowest transitions. The index is at 633 nm, from ε∞ in a finite field, with that spectrum's dispersion.", "check_against_measurements": {"summary": "Against measurements on dense films and bulk glasses of oxides and oxynitrides, this method's mean error, and its root-mean-square error in a change, were: density 1% low and 5% (45 cases); Young's modulus 18% low and 21% (29 cases); index 1% high and 3% (34 cases); dielectric constant κ 3% low and 37% (76 cases); Tauc gap 13% low and 23% (31 cases, and 1 with no value). Over amorphous materials of all sorts, they were 1% high and 2% for 50 bond lengths, and 1% high and 13% for 53 coordination numbers. No formation energy or thermal conductivity was compared.", "properties": {"density": {"bar": "met", "least_change_taken_as_resolved": "12%"}, "Young's modulus": {"bar": "missed, with an error in a change of 21% (23% among films), against a bar of 11% and 64% for predicting no change", "least_change_taken_as_resolved": "26%"}, "refractive index": {"bar": "missed, with an error in a change of 4.1% among films, against a bar of 3.5% and 19% for predicting no change", "least_change_taken_as_resolved": "7%"}, "dielectric constant κ": {"bar": "missed, with an error in a change of 37% (45% among films), against a bar of 15% and 90% for predicting no change", "least_change_taken_as_resolved": "57%"}, "Tauc gap": {"bar": "missed, with an error in a change of 23%, against a bar of 9% and 39% for predicting no change", "least_change_taken_as_resolved": "26%"}, "mean bond length": {"bar": "missed, with an error in a change of 2.7% among films, against a bar of 2% and 22% for predicting no change", "least_change_taken_as_resolved": "4%"}, "mean coordination number": {"bar": "missed, with an error in a change of 13% (15% among films), against a bar of 10% and 69% for predicting no change", "least_change_taken_as_resolved": "17%"}}}, "atoms_in_the_cell": {"Al": 13, "B": 9, "O": 65, "Si": 16}, "density_g_per_cm3": 2.459, "youngs_modulus_gpa": 77.652, "mean_coordination": 3.842, "mean_bond_length_angstrom": 1.632, "formation_energy_ev_per_atom": -2.928, "bulk_modulus_gpa": 52.936, "shear_modulus_gpa": 30.924, "failures": [], "structure_from_the_learned_potential": {"cubic_cell_side_angstrom": 10.953, "positions_angstrom": {"Al": [[9.398, 1.07, 7.362], [2.83, 7.389, 5.077], [6.115, 0.12, 7.199], [7.943, 9.175, 0.238], [8.68, 10.063, 2.905], [8.198, 7.739, 8.312], [3.835, 1.88, 6.384], [3.716, 4.34, 4.161], [3.433, 10.623, 8.763], [0.779, 1.636, 2.175], [8.874, 4.687, 8.539], [5.572, 9.39, 2.011], [3.184, 2.747, 9.01]], "B": [[10.144, 2.579, 5.065], [3.329, 2.6, 2.117], [0.416, 3.517, 9.592], [8.557, 6.38, 10.728], [0.419, 4.555, 1.86], [0.035, 4.912, 4.259], [5.999, 2.964, 4.969], [10.823, 5.394, 6.557], [5.028, 3.229, 0.386]], "O": [[7.368, 9.454, 1.976], [3.116, 6.227, 1.072], [6.472, 7.811, 8.452], [2.314, 1.815, 5.573], [4.619, 3.073, 5.152], [6.448, 2.152, 3.968], [2.773, 3.279, 3.128], [10.267, 0.351, 8.642], [0.758, 5.195, 0.673], [10.673, 0.99, 0.964], [0.848, 7.738, 1.294], [8.502, 10.836, 0.031], [10.12, 9.543, 2.134], [3.341, 1.264, 8.033], [4.605, 5.417, 3.183], [4.696, 0.279, 5.984], [8.741, 6.331, 9.309], [2.844, 7.321, 3.393], [1.181, 10.455, 6.124], [8.913, 2.327, 4.616], [4.563, 2.842, 1.627], [6.0, 1.877, 7.511], [7.152, 4.324, 8.394], [4.324, 3.028, 10.22], [8.611, 2.577, 7.523], [10.187, 3.877, 9.433], [10.945, 3.572, 4.687], [8.569, 8.212, 6.677], [0.115, 9.54, 10.541], [10.617, 1.605, 6.028], [8.453, 0.994, 2.445], [8.507, 2.496, 0.221], [8.774, 9.07, 9.324], [8.522, 5.128, 0.348], [3.951, 8.627, 5.604], [0.253, 5.326, 2.997], [6.252, 3.833, 0.362], [1.45, 7.81, 6.058], [1.027, 5.035, 7.255], [8.464, 7.499, 0.443], [0.241, 3.249, 1.906], [1.746, 7.012, 9.907], [10.92, 8.917, 7.969], [2.803, 0.068, 10.288], [3.029, 5.461, 5.469], [4.437, 10.556, 1.325], [6.814, 3.627, 5.824], [4.137, 8.127, 9.708], [9.618, 5.256, 7.083], [6.249, 9.193, 10.735], [1.578, 3.045, 9.66], [1.736, 10.149, 1.59], [0.63, 0.893, 3.763], [2.538, 1.538, 1.585], [5.359, 9.963, 3.679], [8.644, 9.933, 4.611], [7.973, 3.625, 2.452], [6.353, 9.524, 6.08], [8.017, 10.918, 6.975], [5.082, 7.738, 1.95], [3.2, 6.439, 7.836], [5.182, 10.179, 8.517], [2.488, 9.104, 8.123], [10.94, 5.821, 5.243], [3.331, 3.741, 7.519]], "Si": [[7.077, 3.108, 7.366], [3.974, 6.709, 2.407], [0.412, 9.285, 1.172], [2.63, 5.129, 7.043], [1.197, 9.074, 6.957], [1.069, 0.894, 5.296], [8.009, 9.519, 5.993], [2.982, 10.945, 0.922], [7.94, 2.296, 3.344], [2.865, 7.585, 8.916], [7.777, 3.807, 0.836], [5.6, 8.749, 9.374], [9.105, 1.111, 0.786], [4.958, 9.767, 5.161], [1.634, 6.567, 0.549], [10.236, 9.789, 9.198]]}}, "structure_relaxed_by_dft": {"cubic_cell_side_angstrom": 10.937, "positions_angstrom": {"Al": [[9.39, 1.081, 7.359], [2.828, 7.372, 5.065], [6.105, 0.13, 7.196], [7.931, 9.171, 0.243], [8.676, 10.055, 2.904], [8.189, 7.723, 8.295], [3.83, 1.878, 6.369], [3.707, 4.332, 4.152], [3.424, 10.605, 8.747], [0.768, 1.626, 2.173], [8.86, 4.689, 8.535], [5.569, 9.378, 1.999], [3.168, 2.736, 8.986]], "B": [[10.13, 2.585, 5.066], [3.317, 2.592, 2.113], [0.405, 3.523, 9.602], [8.555, 6.389, 10.731], [0.411, 4.532, 1.851], [0.044, 4.914, 4.252], [5.989, 2.956, 4.963], [10.8, 5.406, 6.547], [5.018, 3.211, 0.374]], "O": [[7.358, 9.458, 1.98], [3.117, 6.207, 1.059], [6.463, 7.796, 8.441], [2.305, 1.818, 5.568], [4.607, 3.069, 5.139], [6.443, 2.127, 3.973], [2.754, 3.286, 3.114], [10.253, 0.356, 8.641], [0.765, 5.153, 0.653], [10.674, 0.977, 0.941], [0.839, 7.695, 1.283], [8.485, 10.829, 0.024], [10.112, 9.522, 2.14], [3.329, 1.257, 8.013], [4.606, 5.399, 3.166], [4.686, 0.276, 5.974], [8.727, 6.333, 9.31], [2.848, 7.315, 3.378], [1.182, 10.431, 6.109], [8.9, 2.333, 4.615], [4.552, 2.827, 1.618], [5.982, 1.883, 7.492], [7.139, 4.33, 8.395], [4.31, 3.013, 10.193], [8.602, 2.588, 7.513], [10.16, 3.886, 9.44], [10.932, 3.578, 4.696], [8.564, 8.203, 6.664], [0.116, 9.508, 10.526], [10.601, 1.598, 6.025], [8.466, 0.997, 2.437], [8.506, 2.502, 0.218], [8.75, 9.059, 9.309], [8.498, 5.138, 0.368], [3.95, 8.598, 5.611], [0.273, 5.318, 2.982], [6.243, 3.814, 0.351], [1.454, 7.788, 6.049], [1.027, 5.042, 7.243], [8.486, 7.512, 0.466], [0.206, 3.227, 1.907], [1.742, 6.983, 9.878], [10.902, 8.902, 7.956], [2.795, 0.058, 10.272], [3.017, 5.457, 5.446], [4.435, 10.552, 1.33], [6.801, 3.628, 5.816], [4.128, 8.118, 9.699], [9.598, 5.277, 7.088], [6.238, 9.175, 10.728], [1.565, 3.038, 9.633], [1.744, 10.1, 1.589], [0.621, 0.884, 3.755], [2.522, 1.521, 1.591], [5.336, 9.937, 3.669], [8.627, 9.958, 4.609], [7.945, 3.618, 2.45], [6.347, 9.517, 6.071], [8.007, 10.911, 6.979], [5.084, 7.725, 1.929], [3.216, 6.428, 7.817], [5.172, 10.166, 8.507], [2.486, 9.086, 8.109], [10.914, 5.828, 5.23], [3.325, 3.731, 7.497]], "Si": [[7.063, 3.116, 7.359], [3.978, 6.694, 2.392], [0.413, 9.247, 1.173], [2.63, 5.124, 7.024], [1.196, 9.053, 6.945], [1.065, 0.891, 5.29], [8.001, 9.516, 5.988], [2.973, 10.922, 0.923], [7.932, 2.29, 3.342], [2.864, 7.569, 8.897], [7.763, 3.807, 0.835], [5.592, 8.738, 9.361], [9.104, 1.115, 0.778], [4.948, 9.748, 5.158], [1.633, 6.534, 0.533], [10.217, 9.772, 9.187]]}}, "run_times": ["melt and quench on the learned potential PET-MAD-S 1.6 (with VASP's single points, to correct its pressure), 6 runs (98 to 103 atoms): 6,597 to 8,517 s each on 4 vCPUs (AMD EPYC).", "r²SCAN+rVV10 relaxation in VASP, 6 runs (98 to 103 atoms): 211 to 721 s each on 16 vCPUs (AMD EPYC, Intel Xeon).", "r²SCAN response to a field in VASP, 4 runs (98 to 103 atoms): 1,312 to 2,257 s each on 16 vCPUs (AMD EPYC).", "r²SCAN response to a field in VASP (again, by damped steps, as the Born charges had missed their sum rule), 2 runs (98 to 103 atoms): 986 to 1,503 s each on 16 vCPUs (Intel Xeon).", "r²SCAN+rVV10 force constants in VASP, 4 runs (98 to 103 atoms): 525 to 1,121 s each on 16 vCPUs (AMD EPYC, Intel Xeon).", "r²SCAN+rVV10 elastic constants in VASP, 6 runs (98 to 103 atoms): 808 to 967 s each on 16 vCPUs (AMD EPYC, Intel Xeon).", "HSE06 levels in VASP, 4 runs (98 to 103 atoms): 138 to 251 s each on 16 vCPUs (AMD EPYC).", "r²SCAN optical spectrum in VASP, 4 runs (98 to 103 atoms): 638 to 827 s each on 16 vCPUs (AMD EPYC)."]}